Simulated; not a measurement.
{"formula": "Pd2Cu2Au5", "space_group": "P-1", "property": "orbital make-up of the electronic states", "method": {"name": "r²SCAN, with Löwdin's projections of the states", "program": "our DFT code", "known_error": "In our tests on 61 crystals, our DFT code and VASP agreed within 0.05 eV on a centre and 1 point on a share nine times in ten, but another choice of orbitals often changes a share by 10 to 60% of itself, and typically moves a centre by 0.1 eV, or by 0.3 for an early metal's d and 0.7 for a metal's p."}, "notes": ["Our DFT code projects the states on free atoms' orbitals, made orthogonal by Löwdin's method, and our own script averages over energy, so counts and shares are approximate.", "A shell's centre is the mean energy of the middle 80% of its filled states, over all its element's atoms, and its marks are the means around their 10% and 90% points. Its count includes its share of the bonds, so a formally empty shell has one too.", "Energies are from the Fermi level, and states are counted down to −12 eV. A shell may have gaps between its marks, so its centre is a mean and needn't be a level. Weight in a distant band can pull a mark far out, and the centre too.", "Densities of states are of both spins, and are converged to about 5%, except beside narrow peaks and in dips. Those at the Fermi level are averaged over about 0.1 eV, so beside a steep edge they take in its tail.", "These states are calculated without spin–orbit coupling, which would split Au 5d."], "caution": "Some of these results are doubtful; see the notes after them.", "values": {"filled_shells": {"Pd 4d": {"electrons_per_atom": 9.5, "centre_eV": -2.37, "lower_mark_eV": -5.1, "upper_mark_eV": -1.0}, "Cu 3d": {"electrons_per_atom": 9.8, "centre_eV": -2.25, "lower_mark_eV": -3.9, "upper_mark_eV": -1.4}, "Au 5d": {"electrons_per_atom": 9.7, "centre_eV": -4.43, "lower_mark_eV": -6.2, "upper_mark_eV": -2.0}}, "states_at_the_fermi_level_per_eV_per_atom": 0.28, "mean_states_per_eV_per_atom_in_ranges_from_the_fermi_level": {"−1.5 to 0 eV": 0.98, "−0.3 to 0 eV": 0.28, "0 to 0.3 eV": 0.29, "0 to 1.5 eV": 0.28}, "shares_at_the_fermi_level_percent": {"Pd 4d": 24, "Au 5d": 17, "Cu 3d": 7, "the rest": 52}, "states_at_the_fermi_level_per_eV_per_atom_of_its_element": {"Pd 4d": 0.31, "Cu 3d": 0.086, "Au 5d": 0.09}}, "structure": {"cell": {"a": 4.896, "b": 4.898, "c": 7.351, "alpha": 89.56, "beta": 70.61, "gamma": 60.06}, "sites": [["Pd", "2i", 0.1204, 0.7688, 0.3255], ["Cu", "2i", 0.3382, 0.3387, 0.9998], ["Au", "1a", 0, 0, 0], ["Au", "2i", 0.2158, 0.554, 0.6767], ["Au", "2i", 0.4423, 0.1062, 0.3228]], "relaxed_in": "r²SCAN", "starting_structure": "a calculated one from the Alexandria database"}, "ground_state": {"method": "r²SCAN", "program": "our DFT code", "energy_above_hull_meV_per_atom": 23, "magnetic_order": "none"}, "notes_on_the_results": {"notes": ["Within 1.5 eV of the Fermi level the density of states, per eV and atom and averaged over about 0.1 eV, is highest (2.16) at the lower end of that range. Within 1.5 eV of the Fermi level it is lowest (0.26) at +1.15 eV.", "The rest of the states lies in shells that aren't named, such as most elements' outer s, or in no orbital, as between the atoms. At the Fermi level it is so large that the named shells are a poor description. Most metals' empty p shells aren't projected on, so their neighbours' counts and shares take in part of that weight."]}, "run_times": {"this_property": ["Our DFT code, r²SCAN single point with density of states (9 atoms, 405 k-points, 2,720-point k-mesh for the density of states): 67 s on 16 vCPUs (AMD EPYC)."]}}